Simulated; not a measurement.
{"formula": "InSiS3", "space_group": "C2/m", "property": "lattice thermal conductivity", "of": {"temperature_K": 600}, "method": {"name": "the phonons' Boltzmann equation with three-phonon, four-phonon and isotope scattering, and wave-like tunnelling between branches, on forces from r²SCAN+rVV10", "program": "The DFT code, phono3py 4.13 and FourPhonon 1.3, with our own scripts for the force constants", "known_error": "In our test of r²SCAN+rVV10 near 300 K on 14 crystals of layers or chains, and none of molecules, it was typically a factor of 1.4 from the measured value, and mostly too high."}, "notes": ["The crystal is taken as perfectly ordered, and any mixing of its elements on one kind of site, as in a solid solution, would usually lower the conductivity, and greatly if their masses differ widely.", "The conductivity is a mean over directions, for the perfect lattice as it is at 0 K, whether or not that survives to this temperature.", "The force constants were fitted to the forces in 142 randomly displaced supercells, with Born charges found by perturbation theory with r²SCAN.", "The strongest bonds set the cubic forces' share, which says little of a loosely held atom.", "The carriers' medians are weighted by the heat that each mode carries, and that of the free path needn't be the product of the other two. These medians follow whichever modes still carry the heat, so more scattering can raise them.", "Branches are counted from the lowest at each wavevector.", "The phonons' mesh has 850 wavevectors, and a listed mode's share of the heat is that of all its equivalent wavevectors together. The modes nearest Γ also stand for the longer waves that the mesh misses, so their shares, and those of the lowest frequencies, depend on the mesh. The four-phonon rates are sampled at random, so the lifetime and share of a mode that is scattered mostly that way can be far off.", "Tunnelling between branches is in the conductivity, and is left out of the shares of the heat and of the medians.", "An element's sites are numbered in the order in which the structure lists them.", "Wavevectors q are in the reciprocal axes of the conventional cell.", "The remaining notes are on the crystal's structure and ground state.", "The gap in r²SCAN+rVV10 is typically 20 to 30% too narrow, by our tests."], "caution": "Some of these results are doubtful; see the notes after them.", "values": {"conductivity_W_per_m_K": 1.4, "conductivity_by_axis_W_per_m_K": {"a": null, "b": 2.9, "c": null}, "principal_conductivities_W_per_m_K": [null, null, 2.9], "isotopically_pure_conductivity_W_per_m_K": 1.4, "conductivity_in_100_nm_grains_W_per_m_K": 1.2, "frequency_below_which_heat_is_carried_in_100_nm_grains_cm-1": {"50%": 95, "90%": 421}, "percent_of_heat_by_the_lowest_three_branches_in_100_nm_grains": 36, "lattice_thermal_diffusivity_mm2_per_s": 0.76, "isochoric_heat_capacity_MJ_per_m3_K": 1.82, "heat_carriers": {"median_free_path_nm": 3.2, "median_speed_km_per_s": 2.4, "median_lifetime_ps": 1.5, "percent_of_heat_capacity_that_carries_half_the_heat": 3.6}, "frequency_below_which_heat_is_carried_cm-1": {"50%": 70, "90%": 400}, "percent_of_heat_by_frequency_cm-1": {"0 to 50": 42, "50 to 100": 16, "100 to 150": 15, "150 to 200": 10, "200 to 250": 5, "250 to 300": 2, "300 to 350": 0, "350 to 400": 1, "400 to 450": 4, "450 to 500": 2, "over 500": 4}, "percent_of_heat_by_branch": {"1": 11, "2": 16, "3": 17, "4": 8, "5": 5, "6": 3, "7 to 30": 41}, "modes_that_carry_the_most_heat": [{"branch": 3, "at": "q = (0, 1/17, 0)", "equivalent_wavevectors": 2, "frequency_cm-1": 32, "speed_km_per_s": 5.2, "lifetime_ps": 20, "percent_of_heat": 3.6}, {"branch": 2, "at": "q = (0, 0, 1/5)", "equivalent_wavevectors": 2, "frequency_cm-1": 15, "speed_km_per_s": 3.2, "lifetime_ps": 34, "percent_of_heat": 3.0}, {"branch": 2, "at": "q = (0, 1/17, 1/5)", "equivalent_wavevectors": 4, "frequency_cm-1": 20, "speed_km_per_s": 2.5, "lifetime_ps": 26, "percent_of_heat": 2.0}, {"branch": 3, "at": "q = (1/5, 1/17, 0)", "equivalent_wavevectors": 4, "frequency_cm-1": 34, "speed_km_per_s": 4.2, "lifetime_ps": 9.1, "percent_of_heat": 1.9}, {"branch": 3, "at": "q = (0, 0, 1/5)", "equivalent_wavevectors": 2, "frequency_cm-1": 19, "speed_km_per_s": 2.8, "lifetime_ps": 29, "percent_of_heat": 1.9}, {"branch": 3, "at": "q = (0, 1/17, 1/5)", "equivalent_wavevectors": 4, "frequency_cm-1": 35, "speed_km_per_s": 4.2, "lifetime_ps": 6.9, "percent_of_heat": 1.6}, {"branch": 1, "at": "q = (0, 1/17, 0)", "equivalent_wavevectors": 2, "frequency_cm-1": 11, "speed_km_per_s": 2.1, "lifetime_ps": 46, "percent_of_heat": 1.4}, {"branch": 1, "at": "q = (0, 1/17, 1/5)", "equivalent_wavevectors": 4, "frequency_cm-1": 18, "speed_km_per_s": 2.5, "lifetime_ps": 14, "percent_of_heat": 1.1}], "heat_capacity_weighted_anharmonic_linewidth_percent_of_frequency": 5.8, "cubic_forces_at_classical_thermal_displacements_percent_of_harmonic": 23, "four_phonon_percent_of_heat_carrying_phonons_scattering": 28, "tunnelling_percent_of_conductivity": 15}, "structure": {"cell": {"a": 11.987, "b": 3.532, "c": 10.344, "beta": 91.49}, "sites": [["In", "4i", 0.0937, 0, 0.082], ["Si", "4i", 0.3942, 0, 0.2956], ["S", "4i", 0.1464, 0, 0.5897], ["S", "4i", 0.3091, 0, 0.1141], ["S", "4i", 0.4303, 0, 0.7359]], "relaxed_in": "r²SCAN+rVV10", "starting_structure": "a calculated one from the Alexandria database"}, "ground_state": {"method": "r²SCAN+rVV10", "program": "dft", "energy_above_hull_meV_per_atom": 61, "magnetic_order": "none"}, "notes_on_the_results": {"notes": ["The direction of the lowest principal value lies 12° from c.", "The lowest value by direction isn't settled, since much of it is tunnelling between modes, which this method overestimates across weakly bound layers or chains. So only the highest counts as a value.", "The conductivity would be 47% higher without four-phonon scattering, and 5% lower in the relaxation-time approximation.", "Our own correction for the longest sound waves, which phono3py's mesh samples poorly, gives 9% of the conductivity.", "The grains' walls are taken to scatter every phonon. The conductivity in grains includes 0.21 W/(m K) of tunnelling, which was calculated again with the walls' scattering added to the modes' widths.", "Tunnelling isn't calculated again for the mean values without four-phonon scattering and with one isotope of each element, but is held at 0.21 W/(m K).", "By the fitted force constants, the lowest optical mode at Γ is 32 cm⁻¹, moving the atoms mostly along b, with 82% of its kinetic energy on In and 14% on S (11% on S3); and the lowest mode of the waves that double the cell, at q = (0, 0, 1/2), is 25 cm⁻¹, moving the atoms mostly along b, with 56% of its kinetic energy on In and 35% on S (13% on S3 and 12% on S2). Under 40 cm⁻¹ the fit can be off by tens of cm⁻¹, and can hide a weak instability. A mode can be low because its atoms are heavy, so these shares needn't show which atom is held most loosely.", "At 600 K its phonons are strongly damped. Heat then also shifts their frequencies, which is left out, and can change the value by a third or more.", "A separate calculation of its harmonic spectrum, by frozen waves, found no imaginary mode at its own wavevectors.", "The remaining notes are on the crystal's structure and ground state.", "The crystal lies 61 meV per atom above another structure of this formula, one built by analogy with a form of InSiTe₃, in space group P-31m."]}, "run_times": {"this_property": ["Drawing of randomly displaced supercells: 1 s on 4 vCPUs (AMD EPYC).", "r²SCAN+rVV10 single point, 140 runs: from 5 s (50 atoms, 6 k-points) to 31 s (50 atoms, 24 k-points) on 16 vCPUs, summing to 26 min.", "r²SCAN+rVV10 single point, 6 runs (30 atoms, 2×2×2 k-mesh): 15 to 18 s each on 4 vCPUs (Intel Xeon), summing to 99 s.", "r²SCAN DFPT permittivity and Born charges with their ground state (10 atoms, 80 k-points, further k-points of its own for the field's response): 11 s on 16 vCPUs (AMD EPYC).", "phono3py and FourPhonon, phonon Boltzmann transport with three-phonon scattering and randomly sampled four-phonon processes, after a fit of force constants to given forces (10 atoms, 850 three-phonon q-points): 5.6 min on 16 vCPUs (AMD EPYC).", "Together these used 8.7 vCPU-hours."]}}